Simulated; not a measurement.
{"formula": "Ti8AlC4", "space_group": "I4/m", "property": "electric field gradients and quadrupole couplings", "method": {"name": "r²SCAN", "program": "dft", "known_error": "In our tests on 74 crystals, 83 quadrupole couplings of various elements lay typically 10% from the measured ones, and within 25% four times in five, though small ones can be far off."}, "notes": ["The gradients are for atoms at rest. Vzz is the tensor's principal value of largest size. A coupling is the size of eQVzz/h, for the isotope's tabulated quadrupole moment Q (Stone, IAEA, INDC(NDS)-0833, 2021). A site's number counts its element's sites in the structure's order."], "caution": "Some of these results are doubtful; see the notes after them.", "structure": {"cell": {"a": 10.59, "c": 3.114}, "sites": [["Ti", "8h", 0.0417, 0.3416, 0], ["Ti", "8h", 0.3113, 0.3517, 0], ["Al", "2a", 0, 0, 0], ["C", "8h", 0.1548, 0.6764, 0]], "relaxed_in": "r²SCAN", "starting_structure": "a calculated one from the Alexandria database"}, "values": {"sites": {"Ti1": {"Vzz_1e21_V_per_m2": 8.47, "asymmetry": 0.73, "isotope": "49Ti", "quadrupole_coupling_size_MHz": 50.6, "highest_NQR_line_MHz": 10.2}, "Ti2": {"Vzz_1e21_V_per_m2": 2.59, "asymmetry": 0.56, "isotope": "49Ti", "quadrupole_coupling_size_MHz": 15.5, "highest_NQR_line_MHz": 3.2}, "Al": {"Vzz_1e21_V_per_m2": 0.79, "asymmetry": 0.0, "Vzz_axis": "along c (towards a neighbouring Al)", "isotope": "27Al", "quadrupole_coupling_size_MHz": 2.79, "highest_NQR_line_MHz": 0.838}, "C": {"Vzz_1e21_V_per_m2": 0.51, "asymmetry": 0.22}}}, "ground_state": {"method": "r²SCAN", "program": "dft", "energy_above_hull_meV_per_atom": 34, "magnetic_order": "none"}, "notes_on_the_results": {"notes": ["By Löwdin's projections, Al's p orbital along the axis of Vzz holds 0.81 electrons, and the two across it 0.98 each on average. These counts move charge from anions to cations, so they compare only between sites with like neighbours, and to about 0.03 electron. In our tests an imbalance of under 0.2 electron followed the gradient poorly.", "At Ti1, Ti2 and C, a coarser mesh of k-points may change the gradient by up to a quarter, or by 0.04 × 10²¹ V/m² where it is small."]}, "run_times": {"this_property": ["r²SCAN single point with electric field gradients, 2 runs (13 atoms): 8 s (625 k-points) and 10 s (1,080 k-points) on 16 vCPUs (AMD EPYC).", "r²SCAN single point (13 atoms, 625 k-points): 10 s on 16 vCPUs (AMD EPYC).", "Together these used 7.5 vCPU-minutes."]}}